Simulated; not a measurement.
{"series": "Wet etching by water, with 3 further water molecules: MH–H with two M′H₃ groups", "what_changes": "the elements M and M′", "about": "These values are gathered from the members' own records, and the series may have further members that aren't given here. A pair of members is compared in the methods that have both. The methods disagree on it if two put it in opposite orders, each by more than any stated margin, and it's otherwise too close to tell if one is within that margin. Signs are counted likewise. A percentage is null where the mean size is within the margin. Agreement between methods doesn't show that they're right.", "quantities": [{"quantity": "the free-energy barrier at 25 °C, in kJ/mol, as the largest rise from the separate reactants, their complex or an intermediate", "methods_and_checks": ["Each cluster is a free molecule, whose name gives the bond that breaks after a dash, or as atoms 1 and 2 of its SMILES, and one step's rate isn't a film's etch rate. The functionals' values are def2-TZVPD single points by PySCF 2.15.1, in SMD water unless another continuum is named, on B3LYP-D4's structures, which a learned potential proposed, and with B3LYP-D4's vibrations. Any CCSD(T) is Psi4 1.11's DLPNO, with MP2's correction to the basis limit and ωB97M-V's solvation. The separate reactants are the cluster alone, and the etchant with its waters, each at 1 mol/L but for water, which is pure. Every method's barrier is along the path whose top is the lowest found by ωB97M-V, though it may start from a minimum beside that path, and every method's highest free energy is on that same path, which needn't be the lowest by the other methods. These calculations missed their check against measurements. ωB97M-V's barriers are 13 kJ/mol (17%) off on average for molecules in water, and order 49 of 53 clearly different pairs rightly, but its differences are about as far off as the measured ones are large. Against films' etch rates it's 27 kJ/mol (30%) off for Si, Ge and their compounds, and 44 (54%) too low for metals' oxides. It orders only 24 of 35 clear pairs of films rightly, and wrongly makes nitride faster than silica in dilute HF, and Ge slower than Si in H₂O₂."], "members": [{"member": "SiH(SiH₃)₂–H", "note": "Associative.", "ωB97M-V": 127.8, "PBE0-D3(BJ)": 118.0, "r²SCAN-D4": 110.8, "LC-ωPBE-D3(BJ)": 125.9, "CCSD(T)": 145.0, "ωB97M-V in C-PCM": 137.3}, {"member": "SiH(GeH₃)₂–H", "note": "Direct.", "ωB97M-V": 132.7, "PBE0-D3(BJ)": 123.1, "r²SCAN-D4": 115.0, "LC-ωPBE-D3(BJ)": 131.1, "CCSD(T)": 148.3, "ωB97M-V in C-PCM": 138.3}, {"member": "GeH(SiH₃)₂–H", "note": "Direct.", "ωB97M-V": 188.1, "PBE0-D3(BJ)": 177.1, "r²SCAN-D4": 167.7, "LC-ωPBE-D3(BJ)": 189.1, "CCSD(T)": 210.4, "ωB97M-V in C-PCM": 200.5}, {"member": "GeH(GeH₃)₂–H", "note": "Direct.", "ωB97M-V": 189.2, "PBE0-D3(BJ)": 177.6, "r²SCAN-D4": 167.4, "LC-ωPBE-D3(BJ)": 189.4, "CCSD(T)": 211.9, "ωB97M-V in C-PCM": 199.9}], "agreement": {"margin": 4.0, "all methods": {"on_each_member's_sign": {"agree": 4, "disagree": 0}, "on_each_pair's_order": {"agree": 4, "disagree": 0, "too_close_to_tell": 2}}, "PBE0-D3(BJ) against ωB97M-V": {"on_each_member's_sign": {"agree": 4, "disagree": 0}, "on_each_pair's_order": {"agree": 5, "disagree": 0, "too_close_to_tell": 1}, "mean_difference": -10.5, "mean_absolute_difference_as_percent_of_the_mean_size": 6.6, "mean_absolute_difference_in_changes_between_members_as_percent_of_their_mean_size": 3.0}, "r²SCAN-D4 against ωB97M-V": {"on_each_member's_sign": {"agree": 4, "disagree": 0}, "on_each_pair's_order": {"agree": 5, "disagree": 0, "too_close_to_tell": 1}, "mean_difference": -19.2, "mean_absolute_difference_as_percent_of_the_mean_size": 12.1, "mean_absolute_difference_in_changes_between_members_as_percent_of_their_mean_size": 7.1}, "LC-ωPBE-D3(BJ) against ωB97M-V": {"on_each_member's_sign": {"agree": 4, "disagree": 0}, "on_each_pair's_order": {"agree": 5, "disagree": 0, "too_close_to_tell": 1}, "mean_difference": -0.575, "mean_absolute_difference_as_percent_of_the_mean_size": 0.7, "mean_absolute_difference_in_changes_between_members_as_percent_of_their_mean_size": 4.4}, "CCSD(T) against ωB97M-V": {"on_each_member's_sign": {"agree": 4, "disagree": 0}, "on_each_pair's_order": {"agree": 4, "disagree": 0, "too_close_to_tell": 2}, "mean_difference": 19.5, "mean_absolute_difference_as_percent_of_the_mean_size": 12.2, "mean_absolute_difference_in_changes_between_members_as_percent_of_their_mean_size": 11.0}, "ωB97M-V in C-PCM against ωB97M-V": {"on_each_member's_sign": {"agree": 4, "disagree": 0}, "on_each_pair's_order": {"agree": 4, "disagree": 0, "too_close_to_tell": 2}, "mean_difference": 9.55, "mean_absolute_difference_as_percent_of_the_mean_size": 6.0, "mean_absolute_difference_in_changes_between_members_as_percent_of_their_mean_size": 9.0}}}, {"quantity": "the path's highest free energy above the separate reactants at 25 °C, in kJ/mol", "methods_and_checks": ["Each cluster is a free molecule, whose name gives the bond that breaks after a dash, or as atoms 1 and 2 of its SMILES, and one step's rate isn't a film's etch rate. The functionals' values are def2-TZVPD single points by PySCF 2.15.1, in SMD water unless another continuum is named, on B3LYP-D4's structures, which a learned potential proposed, and with B3LYP-D4's vibrations. Any CCSD(T) is Psi4 1.11's DLPNO, with MP2's correction to the basis limit and ωB97M-V's solvation. The separate reactants are the cluster alone, and the etchant with its waters, each at 1 mol/L but for water, which is pure. Every method's barrier is along the path whose top is the lowest found by ωB97M-V, though it may start from a minimum beside that path, and every method's highest free energy is on that same path, which needn't be the lowest by the other methods. These calculations missed their check against measurements. ωB97M-V's barriers are 13 kJ/mol (17%) off on average for molecules in water, and order 49 of 53 clearly different pairs rightly, but its differences are about as far off as the measured ones are large. Against films' etch rates it's 27 kJ/mol (30%) off for Si, Ge and their compounds, and 44 (54%) too low for metals' oxides. It orders only 24 of 35 clear pairs of films rightly, and wrongly makes nitride faster than silica in dilute HF, and Ge slower than Si in H₂O₂."], "members": [{"member": "SiH(SiH₃)₂–H", "ωB97M-V": 127.8, "PBE0-D3(BJ)": 118.0, "r²SCAN-D4": 110.8, "LC-ωPBE-D3(BJ)": 125.9, "CCSD(T)": 145.0, "ωB97M-V in C-PCM": 137.3}, {"member": "SiH(GeH₃)₂–H", "ωB97M-V": 132.7, "PBE0-D3(BJ)": 123.1, "r²SCAN-D4": 115.0, "LC-ωPBE-D3(BJ)": 131.1, "CCSD(T)": 148.3, "ωB97M-V in C-PCM": 138.3}, {"member": "GeH(SiH₃)₂–H", "ωB97M-V": 188.1, "PBE0-D3(BJ)": 177.1, "r²SCAN-D4": 167.7, "LC-ωPBE-D3(BJ)": 189.1, "CCSD(T)": 210.4, "ωB97M-V in C-PCM": 200.5}, {"member": "GeH(GeH₃)₂–H", "ωB97M-V": 189.2, "PBE0-D3(BJ)": 177.6, "r²SCAN-D4": 167.4, "LC-ωPBE-D3(BJ)": 189.4, "CCSD(T)": 211.9, "ωB97M-V in C-PCM": 199.9}], "agreement": {"margin": 4.0, "all methods": {"on_each_member's_sign": {"agree": 4, "disagree": 0}, "on_each_pair's_order": {"agree": 4, "disagree": 0, "too_close_to_tell": 2}}, "PBE0-D3(BJ) against ωB97M-V": {"on_each_member's_sign": {"agree": 4, "disagree": 0}, "on_each_pair's_order": {"agree": 5, "disagree": 0, "too_close_to_tell": 1}, "mean_difference": -10.5, "mean_absolute_difference_as_percent_of_the_mean_size": 6.6, "mean_absolute_difference_in_changes_between_members_as_percent_of_their_mean_size": 3.0}, "r²SCAN-D4 against ωB97M-V": {"on_each_member's_sign": {"agree": 4, "disagree": 0}, "on_each_pair's_order": {"agree": 5, "disagree": 0, "too_close_to_tell": 1}, "mean_difference": -19.2, "mean_absolute_difference_as_percent_of_the_mean_size": 12.1, "mean_absolute_difference_in_changes_between_members_as_percent_of_their_mean_size": 7.1}, "LC-ωPBE-D3(BJ) against ωB97M-V": {"on_each_member's_sign": {"agree": 4, "disagree": 0}, "on_each_pair's_order": {"agree": 5, "disagree": 0, "too_close_to_tell": 1}, "mean_difference": -0.575, "mean_absolute_difference_as_percent_of_the_mean_size": 0.7, "mean_absolute_difference_in_changes_between_members_as_percent_of_their_mean_size": 4.4}, "CCSD(T) against ωB97M-V": {"on_each_member's_sign": {"agree": 4, "disagree": 0}, "on_each_pair's_order": {"agree": 4, "disagree": 0, "too_close_to_tell": 2}, "mean_difference": 19.5, "mean_absolute_difference_as_percent_of_the_mean_size": 12.2, "mean_absolute_difference_in_changes_between_members_as_percent_of_their_mean_size": 11.0}, "ωB97M-V in C-PCM against ωB97M-V": {"on_each_member's_sign": {"agree": 4, "disagree": 0}, "on_each_pair's_order": {"agree": 4, "disagree": 0, "too_close_to_tell": 2}, "mean_difference": 9.55, "mean_absolute_difference_as_percent_of_the_mean_size": 6.0, "mean_absolute_difference_in_changes_between_members_as_percent_of_their_mean_size": 9.0}}}, {"quantity": "the free energy of the whole reaction with the neutral reagent, between separate molecules with no explicit water at 25 °C, in kJ/mol", "methods_and_checks": ["Each cluster is a free molecule, whose name gives the bond that breaks after a dash, or as atoms 1 and 2 of its SMILES, and one step's rate isn't a film's etch rate. The functionals' values are def2-TZVPD single points by PySCF 2.15.1, in SMD water unless another continuum is named, on B3LYP-D4's structures, which a learned potential proposed, and with B3LYP-D4's vibrations. Any CCSD(T) is Psi4 1.11's DLPNO, with MP2's correction to the basis limit and ωB97M-V's solvation. The separate reactants are the cluster alone, and the etchant with its waters, each at 1 mol/L but for water, which is pure.", "Against eight measured equilibria, ωB97M-V's net reactions are 28 kJ/mol (109%) too favourable for the four in which HF replaces a borate's OH, and 6 (47%) off on average for the rest."], "members": [{"member": "SiH(SiH₃)₂–H", "ωB97M-V": -41.3, "PBE0-D3(BJ)": -34.7, "r²SCAN-D4": -45.9, "LC-ωPBE-D3(BJ)": -37.4, "CCSD(T)": -39.3, "ωB97M-V in C-PCM": -48.6}, {"member": "SiH(GeH₃)₂–H", "ωB97M-V": -44.1, "PBE0-D3(BJ)": -37.1, "r²SCAN-D4": -49.0, "LC-ωPBE-D3(BJ)": -40.0, "CCSD(T)": -42.7, "ωB97M-V in C-PCM": -51.6}, {"member": "GeH(SiH₃)₂–H", "ωB97M-V": 11.5, "PBE0-D3(BJ)": 16.5, "r²SCAN-D4": 6.6, "LC-ωPBE-D3(BJ)": 15.7, "CCSD(T)": 15.6, "ωB97M-V in C-PCM": 8.3}, {"member": "GeH(GeH₃)₂–H", "ωB97M-V": 6.4, "PBE0-D3(BJ)": 11.6, "r²SCAN-D4": 1.1, "LC-ωPBE-D3(BJ)": 10.6, "CCSD(T)": 9.6, "ωB97M-V in C-PCM": 5.1}], "agreement": {"margin": 4.0, "all methods": {"on_each_member's_sign": {"agree": 3, "disagree": 0, "too_close_to_tell": 1}, "on_each_pair's_order": {"agree": 4, "disagree": 0, "too_close_to_tell": 2}}, "PBE0-D3(BJ) against ωB97M-V": {"on_each_member's_sign": {"agree": 4, "disagree": 0}, "on_each_pair's_order": {"agree": 5, "disagree": 0, "too_close_to_tell": 1}, "mean_difference": 5.95, "mean_absolute_difference_as_percent_of_the_mean_size": 23.0, "mean_absolute_difference_in_changes_between_members_as_percent_of_their_mean_size": 3.4}, "r²SCAN-D4 against ωB97M-V": {"on_each_member's_sign": {"agree": 3, "disagree": 0, "too_close_to_tell": 1}, "on_each_pair's_order": {"agree": 5, "disagree": 0, "too_close_to_tell": 1}, "mean_difference": -4.93, "mean_absolute_difference_as_percent_of_the_mean_size": 19.1, "mean_absolute_difference_in_changes_between_members_as_percent_of_their_mean_size": 1.0}, "LC-ωPBE-D3(BJ) against ωB97M-V": {"on_each_member's_sign": {"agree": 4, "disagree": 0}, "on_each_pair's_order": {"agree": 5, "disagree": 0, "too_close_to_tell": 1}, "mean_difference": 4.1, "mean_absolute_difference_as_percent_of_the_mean_size": 15.9, "mean_absolute_difference_in_changes_between_members_as_percent_of_their_mean_size": 0.5}, "CCSD(T) against ωB97M-V": {"on_each_member's_sign": {"agree": 4, "disagree": 0}, "on_each_pair's_order": {"agree": 5, "disagree": 0, "too_close_to_tell": 1}, "mean_difference": 2.67, "mean_absolute_difference_as_percent_of_the_mean_size": 10.4, "mean_absolute_difference_in_changes_between_members_as_percent_of_their_mean_size": 4.3}, "ωB97M-V in C-PCM against ωB97M-V": {"on_each_member's_sign": {"agree": 4, "disagree": 0}, "on_each_pair's_order": {"agree": 4, "disagree": 0, "too_close_to_tell": 2}, "mean_difference": -4.83, "mean_absolute_difference_as_percent_of_the_mean_size": 18.7, "mean_absolute_difference_in_changes_between_members_as_percent_of_their_mean_size": 10.6}}}]}